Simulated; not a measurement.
{"fragment": "Ni(CH3N(CH3)CH2CHN(CH3)CH3)Cl2", "formula": "NiC6H15N2Cl2", "face": "NiSi₂(111)", "about": "Part of a network of reactions for the thermal atomic layer deposition of NiSi2 on itself. The slab was cut from the crystal at rev-vdW-DF2's lattice (a = 5.437 Å), and is 10.9 Å thick, with its lowest 50% of atoms held and Si outermost. In rev-vdW-DF2 it had the lowest surface energy of 18 endings of 9 low-index faces that aren't polar, each in its smallest cell, at chemical potentials midway between those of the film's equilibria with its two neighbouring solids. In rev-vdW-DF2's tests of this slab with Cl, CO and an adatom, a finer k-mesh than the energies' moved an energy of adsorption by up to 0.02 eV (2.5%), a wider cell (where the site was the same) by 0.009 eV (1.1%), and more held layers by 0.01 eV (1.2%), where the percentages are of those energies' mean size.", "method": "Plane-wave PAW DFT. rev-vdW-DF2 made the structures and vibrations, from starts that learned potentials proposed, and r²SCAN+rVV10, optB88-vdW and RPBE are single points on those structures. optB88-vdW is close kin to rev-vdW-DF2, so their agreement shows little, and RPBE has no dispersion, so it binds large fragments too weakly. A star marks what is adsorbed. Each fragment is alone in its cell on a clean face, where a film that grows is crowded and rough. Energies are electronic, with no zero-point energy unless they say so. The slab is Ni48Si96, with its lowest 72 atoms held, in a cell of 1.54 nm² by 30 Å, with a dipole correction. Its k-mesh is 2×2 shifted for structures and 2×2 shifted for energies, which are extrapolated from a Gaussian smearing of 0.2 eV. Each energy had a search for lower electronic states. rev-vdW-DF2's also tested for a magnet, and the other methods have spin only where it found one. Free molecules and solids were relaxed in rev-vdW-DF2 too, in cells and meshes of their own, and each method has one cutoff for them and the slab. Atoms count as bonded within 1.22 times the sum of their covalent radii plus 0.1 Å, and hollows of different stacking aren't told apart. Wavenumbers are with the slab held still, so by the reduced mass the stretch of a bond to one of its atoms is too low, by up to about half where that atom is much the lighter.", "search": "The learned potential PET-MAD relaxed 112 starts, which were made by docking it at random sites. It then tried 96 changes to the lowest. Another learned potential relaxed 144 more starts. DFT relaxed 4 of the proposed structures.", "known_errors": ["Against 9 binding energies of H, O and small molecules on Ru, Rh and Ir, derived from measurements, the mean absolute error was 0.33 eV (29% of the mean size) in rev-vdW-DF2, 0.49 (43%) in r²SCAN+rVV10, 0.33 (29%) in optB88-vdW and 0.29 (25%) in RPBE. In rev-vdW-DF2, all of them were too strong. RPBE's error is mostly that of NH₃ and two alkanes, which it binds too weakly or not at all. In rev-vdW-DF2, 7 differences between them of over 0.2 eV (0.61 on average) were 25% off, and 100% had the right sign. So rev-vdW-DF2 missed our pass mark (0.2 eV and 25%, with differences under 50% off and 85% right in sign). Trends between faces are barely tested. No measured case had a halogen, a precursor or a large ligand, or was on Mo or a compound.", "In all 26 whole reactions that were checked against tabulated enthalpies (of metal halides, carbonyls and RuO₄), all four methods put the way from the gaseous precursor to the film too far uphill, by a mean 1.6 to 1.9 eV a molecule (47% to 57% of the mean size). Their spread doesn't show this error, and how it's shared among the steps is unknown.", "A random 75 early fragments were searched again, about three times as hard and from another seed. In rev-vdW-DF2 that found a state over 0.1 eV lower (3% of a mean formation energy) in 6 of them, by at most 0.8 eV. The larger ones among them had had about 50 to 65 starts on PET-MAD, where later ones have 112."], "first_starts_that_became_something_else_on_PET-MAD": {"Ni(CH3N(CH3)CH2CHN(CH3)CH3)Cl* + Cl*": 42, "Ni(CH3N(CH3)CH2CHN(CH3)CH3)* + 2 Cl*": 21}, "formation_energy_eV": {"reaction": "Ni(solid) + 6 CH4(g) + 2 NH3(g) + 2 HCl(g) → Ni(CH3N(CH3)CH2CHN(CH3)CH3)Cl2* + 8.5 H2(g)", "rev-vdW-DF2": 4.5, "r²SCAN+rVV10": 4.68, "optB88-vdW": 4.14, "RPBE": 7.98, "range": "3.84 eV, 72% of their mean size (0.54 eV without RPBE)", "signs": "agree"}, "in_rev-vdW-DF2": {"bonded": "C to 1 Si; Cl to 1 Si (×2)", "bonds_to_the_slab_Å": {"C11–Si(s)": [2.03], "Cl25–Si(s)": [2.27], "Cl26–Si(s)": [2.25]}, "own_bonds_Å": {"Ni1–N6": 2.15, "C2–N6": 1.49, "N6–C7": 1.47, "N6–C11": 1.49, "C11–C13": 1.54, "Ni1–N16": 2.07, "C13–N16": 1.5, "N16–C17": 1.48, "N16–C21": 1.49, "Ni1–Cl25": 2.37, "Ni1–Cl26": 2.35}, "bader_charge_e": -1.16, "bader_charges_e": {"Ni1": 0.65, "C2": 0.29, "N6": -0.94, "C7": 0.31, "C11": -0.26, "C13": 0.27, "N16": -0.92, "C17": 0.29, "C21": 0.3, "Cl25": -0.67, "Cl26": -0.68}, "work_function_eV": {"clean": 4.74, "with_it": 3.6}, "moment_of_the_cell_μB": 1.15, "largest_move_of_a_slab_atom_Å": 0.25, "poses_and_their_eV_above_it_on_the_structures_mesh": [["C to 1 Si; Cl to 1 Si (×2)", 0.0], ["C to 1 Si; Cl to 1 Si", 0.27], ["C to 1 Si", 0.28]], "structure_Å": "Ni1 0.00 0.00 2.73; C2 2.49 1.35 4.38; H3 1.80 1.87 5.06; H4 2.82 0.42 4.83; H5 3.37 1.99 4.22; N6 1.80 1.13 3.07; C7 1.66 2.47 2.50; H8 1.14 2.41 1.54; H9 2.65 2.94 2.35; H10 1.05 3.09 3.17; C11 2.60 0.20 2.22; H12 3.67 0.53 2.19; C13 2.55 -1.19 2.88; H14 3.30 -1.27 3.69; H15 2.83 -1.94 2.13; N16 1.19 -1.54 3.43; C17 0.89 -2.95 3.10; H18 -0.08 -3.23 3.53; H19 1.68 -3.62 3.49; H20 0.82 -3.08 2.01; C21 1.08 -1.44 4.90; H22 1.90 -1.99 5.40; H23 0.12 -1.89 5.20; H24 1.08 -0.40 5.24; Cl25 -1.42 1.85 2.34; Cl26 -1.77 -1.47 2.24; Si(s) 2.14 0.25 0.25; Si(s) -1.23 2.15 0.10; Si(s) -1.24 -1.62 0.07"}, "doubts": ["Some of these results are doubtful; see the notes after them."], "notes_on_the_results": {"doubts": ["In DFT 1 of its 4 starts didn't stay whole, and the lowest of those became Ni(CH3N(CH3)CH2CHN(CH3)CH3)Cl* + Cl*, so this minimum may be a high and short-lived one, whose energy is no guide to how strongly the face binds it."]}, "run_times": ["a search for a fragment's poses with the learned potential PET-MAD (170 atoms): 1,565 s on 16 vCPUs (AMD EPYC).", "relaxations with a learned potential, and not DFT (170 atoms): 42 s on one shared H100.", "rev-vdW-DF2 relaxation of a slab, 5 runs (144 to 170 atoms): 56 to 2,664 s each on 16 vCPUs (AMD EPYC, Intel Xeon).", "rev-vdW-DF2 single point on a slab, with a search for lower electronic states, 3 runs (144 to 170 atoms): 43 to 505 s each on 16 vCPUs (AMD EPYC).", "r²SCAN+rVV10 single point on a slab, with a search for lower electronic states, 2 runs (144 to 170 atoms): 229 to 442 s each on 16 vCPUs (AMD EPYC).", "optB88-vdW single point on a slab, with a search for lower electronic states, 2 runs (144 to 170 atoms): 49 to 1,103 s each on 16 vCPUs (AMD EPYC, Intel Xeon).", "RPBE single point on a slab, with a search for lower electronic states, 2 runs (144 to 170 atoms): 35 to 266 s each on 16 vCPUs (AMD EPYC).", "rev-vdW-DF2 force constants of an adsorbate by finite differences in the DFT code, 5 runs (170 atoms): 1,839 to 5,587 s each on 16 vCPUs (AMD EPYC, Intel Xeon)."]}